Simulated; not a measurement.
{"formula": "LaScNi4Ga2", "space_group": "P-6m2", "property": "relaxed structure and formation energy", "method": {"name": "r²SCAN", "program": "dft", "known_error": "On alloys and other crystals with few anions or none in our tests, it missed measured formation enthalpies by 0.05 eV per atom and volumes by 1.5% on average. Its competing phases and elements may have used any of our builds. Put on one zero, their energies agreed within 0.13 meV per atom in nine of ten, but about one magnetic run in fifty ended in another state."}, "notes": ["A learned potential took the relaxation's first steps, and DFT finished it. No distortion of lower symmetry was looked for, except any that an order of spins or orbitals brings, so the crystal may be unstable against one.", "The hull is built from a list of measured and predicted phases of these elements, in the same method. Most of those were relaxed by a learned potential and then loosely by DFT, which in a few left the potential's cell as it was.", "In our tests the cohesive energies of 22 transition metals missed by 0.4 eV per atom on average, and a compound carries its elements' errors in proportion.", "The states at the Fermi level are averaged over about 0.1 eV.", "A label such as Ni1 counts that element's sites, in the structure's order.", "Our list of phases has no other structure of this formula, so none was compared."], "structure": {"cell": {"a": 4.117, "c": 8.799}, "sites": [["La", "1a", 0, 0, 0], ["Sc", "1d", "1/3", "2/3", 0.5], ["Ni", "2g", 0, 0, 0.3379], ["Ni", "2h", "1/3", "2/3", 0.214], ["Ga", "2i", "2/3", "1/3", 0.278]], "relaxed_in": "r²SCAN", "before_relaxation": {"source": "a calculated one from the Open Quantum Materials Database", "space_group": "P-6m2", "cell": {"a": 4.158, "c": 8.791}, "sites": [["La", "1a", 0, 0, 0], ["Sc", "1d", "1/3", "2/3", 0.5], ["Ni", "2g", 0, 0, 0.3384], ["Ni", "2h", "1/3", "2/3", 0.2086], ["Ga", "2i", "2/3", "1/3", 0.2769]]}}, "values": {"formation_energy_eV_per_atom": -0.514, "energy_above_hull_meV_per_atom": 42, "cohesive_energy_eV_per_atom": 4.55, "band_gap_eV": 0.0, "states_at_fermi_level_per_eV_per_atom": 0.53, "unenhanced_sommerfeld_coefficient_mJ_per_K2_per_mol_of_atoms": 1.24, "density_g_per_cm3": 7.17, "volume_Å3_per_atom": 16.15, "magnetic_order": "none", "dimensions_of_bonding": 3, "is_polar": false, "nearest_neighbours_Å": {"Ni–Ga": 2.43, "Sc–Ni": 2.52, "La–Ni": 2.97}, "neighbours": {"La": "8 Ni (2 at 2.97 and 6 at 3.03 Å) and 6 Ga at 3.41 Å", "Sc": "8 Ni (2 at 2.52 and 6 at 2.77 Å) and 6 Ga at 3.08 Å", "Ni1": "3 Ga at 2.43 Å, 4 Ni (3 at 2.62 and 1 at 2.85 Å), 3 Sc at 2.77 Å and 1 La at 2.97 Å", "Ni2": "3 Ga at 2.44 Å, 1 Sc at 2.52 Å, 3 Ni at 2.62 Å and 3 La at 3.03 Å", "Ga": "6 Ni (3 at 2.43 and 3 at 2.44 Å), 3 Sc at 3.08 Å and 3 La at 3.41 Å"}, "shortest_distances_of_other_pairs_Å": {"Ga–Ga": 3.91}, "lowest_mixture_of_other_formulas": [{"formula": "Sc6Ni16Ga7", "space_group": "Fm-3m", "share_of_atoms": 0.403, "formation_energy_eV_per_atom": -0.554, "structure_is_by_analogy": true}, {"formula": "LaNiGa", "space_group": "P2_1/c", "share_of_atoms": 0.312, "formation_energy_eV_per_atom": -0.615, "structure_is_from": "the Materials Project"}, {"formula": "Sc6Ni13Ga4", "space_group": "Im-3m", "share_of_atoms": 0.16, "formation_energy_eV_per_atom": -0.562, "structure_is_by_analogy": true}, {"formula": "LaNi4Ga", "space_group": "Cmmm", "share_of_atoms": 0.125, "formation_energy_eV_per_atom": -0.408, "structure_is_by_analogy": true}], "energy_above_that_mixture_meV_per_atom": 42}, "notes_on_the_results": {"notes": ["The formation energy is relative to double hcp La, hcp Sc (ferromagnetic in r²SCAN, unlike the real metal; the moments lower that metal by about 40 meV per Sc atom), ferromagnetic fcc Ni and α-Ga.", "No lower state came from starting with parallel or opposed spins."]}, "run_times": {"relaxation_and_ground_state": ["The learned potential PET-OMat, first guess at the structure, which DFT may not use (8 atoms): 7 s on 4 vCPUs (AMD EPYC).", "r²SCAN single point, 11 runs: from 10 s (8 atoms, 400 k-points, light settings) to 39 s (16 atoms, 162 k-points, spin-polarised, light settings) on 4 vCPUs (AMD EPYC), summing to 3.3 min.", "r²SCAN single point (16 atoms, 200 k-points, spin-polarised, light settings): 28 s on 16 vCPUs (AMD EPYC).", "r²SCAN relaxation (8 atoms, 405 k-points, 5 steps): 24 s on 4 vCPUs (AMD EPYC).", "r²SCAN single point with band energies (8 atoms, 500 k-points, bands at 158 k-points): 27 s on 4 vCPUs (AMD EPYC).", "Together these used 25 vCPU-minutes."]}}